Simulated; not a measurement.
{"formula": "PtTi2Te6", "space_group": "P-31m", "property": "band gap", "method": {"name": "HSE06, without phonons or spin–orbit coupling, but for the values that name the coupling", "program": "dft", "known_error": "In our tests HSE06 closed several narrow gaps, of up to 0.3 eV, and an optical one of 0.75 eV. A zero can also be false where the real crystal has a lower symmetry."}, "notes": ["The calculation keeps the crystal's symmetry, so it could miss a gap that needs orbitals or charges to order, or atoms to pair."], "structure": {"cell": {"a": 6.568, "c": 6.782}, "sites": [["Pt", "1a", 0, 0, 0], ["Ti", "2c", "1/3", "2/3", 0], ["Te", "6k", 0.3281, 0, 0.2452]], "relaxed_in": "r²SCAN+rVV10", "starting_structure": "a calculated one from the Alexandria database"}, "values": {"band_gap_eV": 0.0, "band_gap_with_spin_orbit_eV": 0.0}, "ground_state": {"method": "r²SCAN+rVV10", "program": "dft", "energy_above_hull_meV_per_atom": 78, "band_gap_eV": 0.0, "band_gap_with_spin_orbit_eV": 0.0, "magnetic_order": "none"}, "notes_on_the_results": {"notes": ["When HSE06 is made self-consistent with spin–orbit coupling, there is still no gap."]}, "run_times": {"this_property": ["HSE06 single point with band energies (9 atoms, 4×4×4 k-mesh, bands at 3 k-points): 27 s on 16 vCPUs (AMD EPYC).", "HSE06 single point (9 atoms, 4×4×4 k-mesh): 14 s on 16 vCPUs (Intel Xeon).", "r²SCAN+SOC single point with band energies (9 atoms, 5×5×5 k-mesh, with a search for the band edges over many further k-points): 13 s on 16 vCPUs (Intel Xeon).", "HSE06+SOC single point with band energies (9 atoms, 4×4×4 k-mesh, bands at 3 k-points): 4.2 min on 32 vCPUs (Intel Xeon).", "r²SCAN single point, 2 runs (9 atoms): 9 s (4×4×4 k-mesh) and 23 s (8×8×8 k-mesh) on 4 vCPUs (AMD EPYC).", "r²SCAN single point with band energies (9 atoms, 6×6×6 k-mesh, bands at 116 k-points): 10 s on 16 vCPUs (AMD EPYC).", "Together these used 2.6 vCPU-hours."]}}